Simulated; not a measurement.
{"formula": "AgCrSnS4", "space_group": "Imma", "property": "surface energy and band edges", "of": {"face": "(0 1 1)", "terminations": ["Sn, with Ag at 0.66 Å beneath it as cut", "Ag, with 3 S at 0.99 Å beneath it as cut"]}, "method": {"name": "r²SCAN on a slab, with HSE06 for the band edges that are marked so", "program": "dft"}, "notes": ["The cut breaks 6.4 Sn–S (2.55 to 2.58 Å) and 4.2 Ag–S (2.46 Å) bonds per nm², for the two new faces together.", "The slab's two sides differ, so its energy and stress are their means, and any pair of numbers is in the order of the terminations.", "The slab is bare and stoichiometric. A learned potential (PET-OMat) chose its cut and starting positions, from which r²SCAN relaxed it, with its middle held.", "The values leave out spin–orbit coupling.", "The remaining notes are on the crystal's structure and ground state.", "r²SCAN can choose the wrong magnetic order, or give one to a crystal that really has none."], "caution": "Some of these results are doubtful; see the notes after them.", "values": {"mean_surface_energy_J_per_m2": null, "ionisation_energy_eV": null, "electron_affinity_eV": null}, "structure": {"cell": {"a": 7.307, "b": 7.547, "c": 10.439}, "sites": [["Ag", "4e", 0, 0.25, 0.6419], ["Cr", "4c", 0.25, 0.25, 0.25], ["Sn", "4a", 0, 0, 0], ["S", "8h", 0, 0.0354, 0.2434], ["S", "8i", 0.2403, 0.25, 0.0166]], "relaxed_in": "r²SCAN", "starting_structure": "a calculated one from the Materials Project", "slab": {"atoms": 84, "thickness_A": 18.3, "surface_cell": {"a": 7.31, "b": 12.88, "gamma": 90.0}}}, "ground_state": {"method": "r²SCAN", "program": "dft", "energy_above_hull_meV_per_atom": 0, "magnetic_order": "antiferromagnetic"}, "notes_on_the_results": {"notes": ["Those differ slightly, which adds to the error of any difference between the runs, and can by itself fail a check.", "The slab, or the cell that it's set against, may not have kept the crystal's state of spins and orbitals, since the slab has under a quarter of that cell's gap. So its figures are unreliable, and none is given as a value.", "The remaining notes are on the crystal's structure and ground state.", "Without a U, the gap in r²SCAN of a compound with moments on an open d shell can be several times too narrow."], "on_the_method": {"known_error": "None applies, since it gives no value."}}, "run_times": {"this_property": ["The learned potential PET-OMat, first guess at the structure, which DFT may not use (28 atoms): 9 s on 4 vCPUs (Intel Xeon).", "The learned potential PET-OMat, screening and relaxations of candidate slabs, 4 runs: from 56 s (at most 96 atoms, 1 face) to 8.9 min (at most 197 atoms, 5 faces) on 16 vCPUs, summing to 14 min.", "r²SCAN single point, 29 runs (spin-polarised): from 18 s (28 atoms, 63 k-points) to 16 min (112 atoms, 32 k-points, cell with vacuum) on 16 vCPUs, summing to 1.8 h.", "r²SCAN single point (28 atoms, 9 k-points, spin-polarised, cell with vacuum): 88 s on 4 vCPUs (Intel Xeon).", "r²SCAN relaxation in a fixed cell, 13 runs (spin-polarised, cell with vacuum): from 58 s (28 atoms, 12 k-points, 5 steps) to 12 min (56 atoms, 9 k-points, 14 steps) on 16 vCPUs, summing to 53 min.", "HSE06 single point with band energies (28 atoms, 18 k-points, bands at 1 k-point, spin-polarised): 58 s on 32 vCPUs (Intel Xeon).", "PBEsol+U single point (28 atoms, 4 k-points, spin-polarised): 14 s on 4 vCPUs (AMD EPYC).", "HSE06 single point (28 atoms, 18 k-points, spin-polarised): 3.2 min on 32 vCPUs (AMD EPYC).", "r²SCAN single point with band energies (28 atoms, 18 k-points, bands at 1 k-point, spin-polarised): 38 s on 4 vCPUs (Intel Xeon).", "r²SCAN single point with band energies, 3 runs (spin-polarised): from 21 s (28 atoms, 32 k-points, bands at 1 k-point) to 8.3 min (84 atoms, 9 k-points, bands at 14 k-points, cell with vacuum) on 16 vCPUs (Intel Xeon), summing to 13 min.", "HSE06 single point, 5 runs (spin-polarised, cell with vacuum): from 3.9 min (28 atoms, 9 k-points) to 37 min (56 atoms, 6 k-points) on 16 vCPUs (Intel Xeon), summing to 99 min.", "Together these used 78 vCPU-hours.", "These runs were for 6 cuts of its faces together."]}}